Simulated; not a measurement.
{"formula": "BaMo2O3(PO4)(P2O7)", "space_group": "Cc", "property": "surface energy and band edges", "of": {"face": "(0 0 1)", "terminations": ["O, with O at 0.27 Å and BaP at 0.97 Å beneath it as cut", "O (out of BaOP), with O at 0.42 Å and Mo at 1.24 Å beneath it as cut"]}, "method": {"name": "r²SCAN+U (U = 2.7 eV on Mo) on a slab", "program": "dft"}, "notes": ["Those differ slightly, which adds to the error of any difference between the runs, and can by itself fail a check.", "The cut isn't flat, but goes round some atoms.", "The cut breaks 6.3 Ba–O (2.69 to 3.18 Å) and 6.3 Mo–O (1.99 to 2.08 Å) bonds per nm², for the two new faces together.", "The slab's two sides differ, so its energy and stress are their means, and any pair of numbers is in the order of the terminations.", "In the slab's middle, the orbitals that have a U started from the crystal's own filling. Near its faces they went on from a thinner slab's, which had started from that too. The free atoms were slightly shaken. The outer ions' other fillings weren't searched, and one may lie lower.", "The slab is bare and stoichiometric. A learned potential (PET-OMat) chose its cut and starting positions, from which r²SCAN+U relaxed it, with its middle held.", "The remaining notes are on the crystal's structure and ground state.", "The gap in r²SCAN+U may be too narrow, but a U on Mo or W can also open a gap in a crystal that is really a metal.", "r²SCAN+U can choose the wrong magnetic order, or give one to a crystal that really has none.", "A U can give moments to a compound with one d electron that really has none, as it does the metal SrVO₃, and VO₂, whose ions really pair."], "caution": "The crystal's structure or ground state is in some doubt; see the notes after the results.", "values": {"mean_surface_energy_J_per_m2": null, "ionisation_energy_eV": null, "electron_affinity_eV": null}, "structure": {"cell": {"a": 13.123, "b": 9.698, "c": 8.673, "beta": 99.54}, "sites": [["Ba", "4a", -0.0013, 0.0434, -0.0025], ["Mo", "4a", 0.1529, 0.3326, 0.3436], ["Mo", "4a", 0.348, 0.1506, 0.1687], ["P", "4a", 0.0087, 0.4313, 0.0031], ["P", "4a", 0.2207, 0.1146, 0.8079], ["P", "4a", 0.2842, 0.3926, 0.6966], ["O", "4a", 0.0552, 0.3327, 0.1376], ["O", "4a", 0.0812, 0.2284, 0.439], ["O", "4a", 0.0913, 0.4945, 0.9192], ["O", "4a", 0.1135, 0.0629, 0.7481], ["O", "4a", 0.2225, 0.2758, 0.7703], ["O", "4a", 0.2284, 0.4773, 0.2275], ["O", "4a", 0.2327, 0.2062, 0.2717], ["O", "4a", 0.2352, 0.1093, 0.9882], ["O", "4a", 0.2699, 0.3644, 0.5184], ["O", "4a", 0.3095, 0.0498, 0.7436], ["O", "4a", 0.3829, 0.3087, 0.1152], ["O", "4a", 0.3976, 0.394, 0.7585], ["O", "4a", 0.4402, 0.1632, 0.3872], ["O", "4a", 0.4511, 0.046, 0.0705]], "relaxed_in": "r²SCAN+U (U = 2.7 eV on Mo)", "starting_structure": "a calculated one from the Materials Project", "slab": {"atoms": 120, "thickness_A": 25.7, "surface_cell": {"a": 8.16, "b": 8.16, "gamma": 107.1}}}, "ground_state": {"method": "r²SCAN+U", "program": "dft", "energy_above_hull_meV_per_atom": 0, "magnetic_order": "ferromagnetic", "kind_of_order_is_decided_in_this_method": false}, "notes_on_the_results": {"notes": ["The slab, or the cell that it's set against, may not have kept the crystal's state of spins and orbitals, since the slab has under a quarter of that cell's gap. More than 3.5 Å below the face, neighbouring atoms move 0.8 Å against each other as the slab relaxes, so it may no longer be a piece of this crystal. So its figures are unreliable, and none is given as a value.", "The remaining notes are on the crystal's structure and ground state.", "The magnetic order is undecided, since the lowest states are too close to rank with confidence.", "The gap depends on the order: in r²SCAN+U and on the same k-points, another state, with opposed spins and no net moment, has a gap that is 0.20 eV wider."], "on_the_method": {"known_error": "None applies, since it gives no value."}}, "run_times": {"this_property": ["The learned potential PET-OMat, first guess at the structure, which DFT may not use (40 atoms): 15 s on 4 vCPUs (AMD EPYC).", "The learned potential PET-OMat, screening and relaxations of candidate slabs, 4 runs: from 2.1 min (at most 96 atoms, 1 face) to 11 min (at most 200 atoms, 8 faces) on 16 vCPUs (Intel Xeon), summing to 22 min.", "r²SCAN+U single point, 12 runs (spin-polarised): from 27 s (40 atoms, 3×3×3 k-mesh) to 61 min (120 atoms, 49 k-points, cell with vacuum) on 16 vCPUs, summing to 2.2 h.", "r²SCAN+U single point, 5 runs (120 atoms, 49 k-points, spin-polarised, cell with vacuum): 8.9 to 33 min each on 32 vCPUs (AMD EPYC), summing to 88 min.", "r²SCAN+U single point, unfinished (240 atoms, 24 k-points, spin-polarised, cell with vacuum): 2.1 h on 32 vCPUs (Intel Xeon).", "r²SCAN+U single point, 3 runs (9 k-points, spin-polarised, cell with vacuum): from 4.8 min (80 atoms) to 51 min (120 atoms) on 16 vCPUs (AMD EPYC), summing to 97 min.", "r²SCAN+U single point, 3 runs (spin-polarised, cell with vacuum): from 17 min (80 atoms, 49 k-points) to 2.3 h (120 atoms, 9 k-points) on 32 vCPUs, summing to 3.3 h.", "r²SCAN+U relaxation in a fixed cell, 7 runs (spin-polarised): from 75 s (40 atoms, 3×3×3 k-mesh, 8 steps) to 10 min (40 atoms, 392 k-points, 9 steps) on 16 vCPUs (AMD EPYC), summing to 38 min.", "r²SCAN+U relaxation in a fixed cell, 3 runs (spin-polarised): from 6.3 min (40 atoms, 441 k-points, 9 steps) to 36 min (120 atoms, 25 k-points, cell with vacuum, 27 steps) on 32 vCPUs (AMD EPYC), summing to 64 min.", "r²SCAN+U single point with band energies (120 atoms, 49 k-points, bands at 20 k-points, spin-polarised, cell with vacuum): 12 min on 32 vCPUs (AMD EPYC).", "r²SCAN+U single point with band energies (40 atoms, 18 k-points, bands at 1 k-point, spin-polarised): 16 s on 16 vCPUs (AMD EPYC).", "HSE06 single point with band energies (40 atoms, 18 k-points, bands at 2 k-points, spin-polarised): 2.5 min on 16 vCPUs (AMD EPYC).", "PBEsol+U single point, 2 runs (40 atoms, 9 k-points, spin-polarised): 28 to 43 s each on 4 vCPUs (AMD EPYC).", "PBEsol+U search for the lowest filling of the orbitals (40 atoms, 9 k-points, spin-polarised, light settings): 2.4 min on 4 vCPUs (AMD EPYC).", "HSE06 single point with band energies (40 atoms, 18 k-points, bands at 2 k-points, spin-polarised): 6.1 min on 32 vCPUs (AMD EPYC).", "HSE06 single point, 2 runs (80 atoms, 9 k-points, spin-polarised, cell with vacuum): 3.1 to 4.7 h each on 32 vCPUs (AMD EPYC).", "r²SCAN+U relaxation in a fixed cell, 3 runs (80 atoms, 4 k-points, spin-polarised, cell with vacuum): from 27 min (15 steps) to 38 min (16 steps) on 16 vCPUs (AMD EPYC), summing to 1.7 h.", "r²SCAN+U relaxation in a fixed cell, 2 runs (25 k-points, spin-polarised, cell with vacuum): 25 min (80 atoms, 4 steps) and 4.3 h (120 atoms, 15 steps) on 32 vCPUs.", "r²SCAN+U relaxation in a fixed cell, unconverged (80 atoms, 4 k-points, spin-polarised, cell with vacuum, 50 steps): 96 min on 16 vCPUs (AMD EPYC).", "r²SCAN+U single point, with its SCF unconverged (120 atoms, 9 k-points, spin-polarised, cell with vacuum): 50 min on 16 vCPUs (AMD EPYC).", "Together these used 808 vCPU-hours.", "These runs were for 5 cuts of its faces together."]}}